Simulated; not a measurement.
{"formula": "RbLiThO3", "space_group": "Cmcm", "property": "orbital make-up of the electronic states", "method": {"name": "r²SCAN, with Löwdin's projections of the states", "program": "our DFT code", "known_error": "In our tests on 61 crystals, our DFT code and VASP agreed within 0.05 eV on a centre and 1 point on a share nine times in ten, but another choice of orbitals often changes a share by 10 to 60% of itself, and typically moves a centre by 0.1 eV, or by 0.3 for an early metal's d and 0.7 for a metal's p."}, "notes": ["Our DFT code projects the states on free atoms' orbitals, made orthogonal by Löwdin's method, and our own script averages over energy, so counts and shares are approximate.", "A shell's centre is the mean energy of the middle 80% of its filled states, over all its element's atoms, and its marks are the means around their 10% and 90% points. Its count includes its share of the bonds, so a formally empty shell has one too.", "What a shell has below the lowest energy that is counted, as in the 2s bands of N, O and F, is left out, so its count can be short.", "Energies are from the valence-band top, and states are counted down to −12 eV, or −17 for Rb 4p. A shell may have gaps between its marks, so its centre is a mean and needn't be a level. Weight in a distant band can pull a mark far out, and the centre too.", "The shares of the highest filled and the lowest empty state are means over any states that are degenerate with them. Those within 0.3 eV can differ, since a flatter band nearby can outweigh that state.", "In reality the 5f states of Th are much changed by spin–orbit coupling and by correlation, which are left out, so their figures are only a rough guide.", "The d shell of Th is wide enough to take in part of the neighbours' states, so its weight in the filled states can be too high.", "The f shell of Th is empty in the free atom, so its count is mixed in from other states, and its weight in the filled states depends much on the projection.", "These states are calculated without spin–orbit coupling, which would split Rb 4p, Th 5f and Th 6d.", "The remaining notes are on the crystal's structure and ground state.", "The gap in r²SCAN is typically 20 to 30% too narrow, by our tests.", "With spin–orbit coupling a gap in r²SCAN is usually too narrow, so it needn't be nearer the real one than the gap without."], "caution": "Some of these results are doubtful; see the notes after them.", "structure": {"cell": {"a": 3.674, "b": 12.305, "c": 9.233}, "sites": [["Rb", "4c", 0, 0.2645, 0.25], ["Li", "4c", 0, 0.5443, 0.25], ["Th", "4a", 0, 0, 0], ["O", "4c", 0, 0.9629, 0.25], ["O", "8f", 0, 0.3937, 0.5614]], "relaxed_in": "r²SCAN", "starting_structure": "a calculated one from the Alexandria database"}, "values": {"filled_shells": {"Rb 4p": {"electrons_per_atom": 5.9, "centre_eV": -9.87, "lower_mark_eV": -10.2, "upper_mark_eV": -9.7}, "Th 6d": {"electrons_per_atom": 1.5, "centre_eV": -2.23, "lower_mark_eV": -2.9, "upper_mark_eV": -1.0}, "Th 5f": {"electrons_per_atom": 0.7, "centre_eV": -1.07, "lower_mark_eV": -2.1, "upper_mark_eV": -0.4}, "O 2p": {"electrons_per_atom": 4.9, "centre_eV": -1.43, "lower_mark_eV": -2.6, "upper_mark_eV": -0.5}}, "shares_within_0.3_eV_of_the_valence_band_top_percent": {"O 2p": 82, "Th 5f": 8, "Th 6d": 1, "the rest": 9}, "shares_within_0.3_eV_of_the_conduction_band_bottom_percent": {"Th 6d": 7, "O 2p": 6, "Th 5f": 1, "the rest": 86}, "shares_of_the_highest_filled_state_percent": {"O 2p": 82, "Th 5f": 8, "the rest": 10}, "shares_of_the_lowest_empty_state_percent": {"Th 6d": 5, "O 2p": 5, "the rest": 90}}, "ground_state": {"method": "r²SCAN", "program": "our DFT code", "energy_above_hull_meV_per_atom": 44, "magnetic_order": "none"}, "notes_on_the_results": {"notes": ["The highest energy at which Rb 4p holds most of the states is −9.52 eV, and the next band begins 6.35 eV above that.", "The rest of the states lies in shells that aren't named, such as most elements' outer s, or in no orbital, as between the atoms. At the conduction-band bottom it is so large that the named shells are a poor description. Most metals' empty p shells aren't projected on, so their neighbours' counts and shares take in part of that weight."]}, "run_times": {"this_property": ["Our DFT code, r²SCAN single point with density of states (12 atoms, 147 k-points, 1,536-point k-mesh for the density of states): 35 s on 16 vCPUs (Intel Xeon)."]}}